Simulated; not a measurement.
{"formula": "Sc2Ti2C3", "space_group": "C2/m", "property": "electric field gradients and quadrupole couplings", "method": {"name": "r²SCAN", "program": "dft", "known_error": "In our tests on 74 crystals, none a known magnet or with a U, 83 quadrupole couplings lay typically 10% from the measured ones, but small ones can be far off, and in four salts with nearly degenerate d orbitals Fe's Mössbauer splittings were mostly 1.6 to 3 times too large."}, "notes": ["The gradients are for atoms at rest. Vzz is the tensor's principal value of largest size. A coupling is the size of eQVzz/h, for the isotope's tabulated quadrupole moment Q (Stone, IAEA, INDC(NDS)-0833, 2021). A site's number counts its element's sites in the structure's order.", "The gradients are those of the magnetic state, whose order, uneven filling of the orbitals or slight distortion can give a site a gradient or an asymmetry that the structure's symmetry forbids. Where it makes a site's atoms differ, the largest is given. An NQR line leaves out the hyperfine field of that order, which would split it."], "caution": "Some of these results are doubtful; see the notes after them.", "values": {"sites": {"Sc": {"Vzz_1e21_V_per_m2": -3.41, "asymmetry": 0.31, "Vzz_axis": "towards a neighbouring C", "isotope": "45Sc", "quadrupole_coupling_size_MHz": 18.1, "highest_NQR_line_MHz": 3.85}, "Ti": {"Vzz_1e21_V_per_m2": 5.08, "asymmetry": 0.12, "isotope": "49Ti", "quadrupole_coupling_size_MHz": 30.3, "highest_NQR_line_MHz": 6.49}, "C1": {"Vzz_1e21_V_per_m2": 1.04, "asymmetry": 0.28}, "C2": {"Vzz_1e21_V_per_m2": 0.42, "asymmetry": 0.39}}}, "structure": {"cell": {"a": 10.445, "b": 3.143, "c": 5.602, "beta": 98.36}, "sites": [["Sc", "4i", 0.1317, 0, 0.3737], ["Ti", "4i", 0.3698, 0, 0.093], ["C", "2a", 0, 0, 0], ["C", "4i", 0.2456, 0, 0.7626]], "relaxed_in": "r²SCAN", "starting_structure": "a calculated one from the Alexandria database"}, "ground_state": {"method": "r²SCAN", "program": "dft", "energy_above_hull_meV_per_atom": 50, "magnetic_order": "ferromagnetic", "kind_of_order_is_decided_in_this_method": false}, "notes_on_the_results": {"notes": ["At Ti, C1 and C2, a coarser mesh of k-points may change the gradient by up to a quarter, or by 0.04 × 10²¹ V/m² where it is small.", "The remaining notes are on the crystal's structure and ground state.", "The magnetic order is undecided, since a rougher run with opposed spins, which are slight within the atomic spheres, ended near or below parallel spins and wasn't followed up. DFT often gives a metal weak moments that the real one lacks, so this one's may not be real."]}, "run_times": {"this_property": ["r²SCAN single point with electric field gradients, 2 runs (7 atoms, spin-polarised): 46 s (2,000 k-points) and 91 s (4,752 k-points) on 16 vCPUs (AMD EPYC)."]}}